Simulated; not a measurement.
{"material": "amorphous SiO₂/largely crystalline HfO₂ with an oxide layer of 50% Be and 50% V, at 10.9×10¹⁴ cations/cm²", "family": "thinner and thicker dipole layers between amorphous silica and largely crystalline hafnia", "design": {"dopant": "V", "codopant": "Be", "share": 50, "cations": 12}, "added_cations_1e14_per_cm2": {"Be": 5.44, "V": 5.44}, "method": "Learned potentials made this structure. NEP89 quenched the two films, and PET-MAD relaxed them, and then, with every mass set to 25 u, melted the middle of the stack at 5000 K, held it at 3200 K for 4.5 ps, cooled it to 1400 K in 9 ps and then to 100 K, and relaxed it. r²SCAN at 500 eV (PAW, Γ point, dipole correction) then relaxed it for up to 12 steps, towards 0.12 eV/Å. Atoms tagged 0 stayed where the potentials put them, and those tagged 2 moved as one body. The undoped stacks' and crystalline oxides' values were calculated beforehand in the DFT code, with the same PAW files. A threshold shift is the vacuum step of a blank, which is the same stack with a layer of HfO₂, less this stack's. The blank's layer has as many cations as this one. What HSE06 adds to the blank is taken from a blank with eight. No cell was tested for whether bonds still join the silica to the hafnia.", "check_against_measurements": "At this dose the method failed its check. With La, Al and Y, mean shifts from the blank were 0.37 V off, where predicting no shift gives 0.29, though the three came out in the measured order. From the stack with no layer, which wasn't the check's zero, they were 0.20 V off. The measured values were interpolated or scaled from other doses, and the other elements and quantities are unchecked at this one. No measured shift was compared for Be. No measured shift was compared for V.", "limits": "There is no silicon channel, gate metal or fixed charge, and the layer was put at the interface by hand. The potentials have no explicit long-range electrostatics. PET-MAD's energies favour large dipoles more than r²SCAN's do, so it probably exaggerates differences between layers. The slab's free faces can set its gap. The melt's height is fixed by an assumed volume for each oxide, which the added thickness mostly repeats.", "note": "This is one small glass. Its step scatters from glass to glass by 0.6 to 1.2 V, depending on the layer, so only the mean of many is a prediction. A state's shares are as the DFT code divides it among the atoms, and another division would give other shares.", "zero_of_the_shifts": "The blank only adds HfO₂ to HfO₂, which should shift nothing, yet its vacuum step lies 0.41 ± 0.05 V from that of the stack with no layer, for an unknown cause. So the zero of these shifts is unsure by about that much, and those from the blank were mostly more negative than the measured ones. This layer's mean shift is negative from the blank and positive from the stack with no layer, so the calculation doesn't show which way it moves a threshold.", "threshold_shift_of_all_cells_V": {"mean": -0.042, "standard_error": 0.078, "cells": 124, "mean_from_the_stack_with_no_layer": 0.357}, "r2SCAN": {"vacuum_step_hafnia_less_silica_eV": -1.002, "slab_gap_eV": 2.088, "highest_filled_state_shares": {"Si": 0.0, "O": 0.92, "Hf": 0.04, "Be": 0.02, "V": 0.01}, "lowest_empty_state_shares": {"Si": 0.0, "O": 0.26, "Hf": 0.01, "Be": 0.01, "V": 0.72}, "threshold_shift_V": -0.841, "largest_force_left_eV_per_angstrom": 0.147, "dopants": {"Be": {"effective_coordination_number": 3.65, "oxygen_bond_angstrom": 1.639, "share_of_its_oxygens_on_Si": 0.12, "share_of_its_oxygens_on_Hf": 0.47}, "V": {"effective_coordination_number": 3.71, "oxygen_bond_angstrom": 1.701, "share_of_its_oxygens_on_Si": 0.1, "share_of_its_oxygens_on_Hf": 0.38}}, "Si_O_Si_bridges": 46, "oxygens_on_one_Si": 4, "O_O_bonds": 0}, "structure_from_the_learned_potentials": {"cell_angstrom": [10.5, 10.5, 30.0], "elements": "Si O O O O Si O Si O O O O O O O O Si O O O O Si Si O Si Si Si Si O O O O O O O O O Si O O O Si Si O O O Si O Si Si Si Si O O Si O O O O O O O Si Si O O Si Si O Si O O Hf O O O Hf O O Hf O Hf Hf Hf O O O Hf Hf Hf O O O O O O O O O O O Hf O Hf Hf O O O Hf Hf O Hf O Hf O O O O O Hf Hf O O O O O Hf O O O O Hf Hf O Hf O O O O O O O Hf Hf Be V O O O Be O O O O V O O V O V O Be O O O V O O Be V O O O O Be O Be", "tags": "111110011001101000000000011101110111111111001001100110110110101100000001212111111121211212121212122122221121111111212222212221112212211122221222111111111111111111111111111111111", "positions_angstrom": [[1.403, 9.465, 11.498], [5.917, 3.698, 11.291], [7.939, 10.284, 12.932], [1.787, 7.863, 11.458], [3.93, 0.232, 10.187], [8.188, 0.898, 6.838], [1.486, 5.811, 5.19], [3.452, 0.974, 11.531], [10.275, 6.295, 11.936], [5.612, 6.841, 7.186], [10.018, 4.666, 8.449], [8.251, 3.364, 10.048], [9.394, 4.089, 13.263], [2.063, 1.444, 7.81], [8.666, 9.258, 10.47], [3.98, 1.221, 5.861], [5.26, 0.381, 6.432], [0.76, 6.857, 7.505], [5.217, 0.581, 8.032], [10.128, 4.132, 5.942], [8.543, 2.496, 7.165], [6.962, 6.324, 7.985], [1.515, 7.2, 6.099], [6.756, 0.891, 6.026], [4.861, 9.972, 9.14], [1.278, 6.297, 11.333], [9.602, 2.487, 10.321], [7.757, 1.082, 13.919], [9.312, 0.175, 5.864], [2.646, 2.384, 11.291], [7.832, 5.452, 11.669], [2.03, 5.006, 12.058], [3.102, 7.544, 6.312], [10.471, 9.633, 12.244], [4.804, 1.399, 12.293], [1.008, 10.136, 15.321], [6.224, 9.409, 9.789], [10.188, 2.957, 14.086], [1.303, 10.261, 10.058], [10.328, 1.756, 9.069], [6.621, 5.433, 9.341], [5.578, 2.791, 12.6], [1.259, 4.335, 5.903], [4.125, 8.691, 8.447], [1.442, 5.889, 9.78], [7.865, 5.227, 7.119], [2.407, 1.551, 6.179], [8.669, 6.383, 14.043], [9.058, 5.561, 12.708], [0.943, 5.465, 8.326], [9.067, 4.085, 7.198], [7.705, 9.175, 9.164], [6.965, 2.332, 13.278], [0.387, 9.993, 7.729], [9.046, 10.214, 11.727], [9.278, 1.616, 14.131], [1.448, 0.438, 5.483], [9.184, 1.271, 11.295], [4.638, 3.576, 13.688], [7.754, 7.709, 8.417], [0.246, 3.427, 10.977], [8.077, 10.421, 8.184], [7.156, 4.485, 10.558], [1.57, 3.432, 11.918], [0.643, 8.482, 5.546], [5.111, 9.277, 6.107], [0.287, 9.986, 6.106], [4.492, 8.036, 6.99], [2.027, 2.975, 5.446], [0.948, 0.635, 8.73], [1.867, 4.512, 7.406], [1.136, 2.815, 13.367], [8.475, 9.764, 23.272], [8.576, 0.874, 19.221], [4.594, 9.757, 24.758], [5.988, 2.706, 20.593], [9.885, 1.063, 20.735], [7.761, 2.975, 16.928], [9.992, 6.661, 18.844], [2.141, 6.516, 19.752], [8.683, 6.181, 21.088], [5.011, 7.963, 20.702], [0.64, 1.003, 24.369], [2.416, 9.761, 19.186], [7.36, 1.015, 22.989], [1.198, 8.453, 20.125], [9.802, 1.182, 16.847], [5.892, 1.01, 24.382], [7.741, 6.156, 19.147], [3.232, 6.248, 23.278], [3.511, 9.831, 21.148], [1.785, 9.75, 24.796], [6.12, 6.203, 20.695], [4.594, 6.252, 24.76], [3.589, 6.24, 21.179], [1.787, 6.248, 24.797], [5.882, 9.482, 17.011], [7.04, 6.264, 24.81], [1.789, 2.749, 24.796], [8.421, 9.529, 16.892], [4.644, 4.508, 22.795], [0.642, 8.001, 24.373], [4.64, 1.005, 22.797], [0.641, 4.501, 24.372], [2.022, 2.572, 19.476], [1.548, 2.726, 17.626], [4.597, 2.76, 24.752], [5.354, 2.819, 16.369], [7.561, 2.715, 19.275], [9.843, 7.916, 20.674], [5.941, 9.794, 20.253], [4.78, 1.019, 20.664], [6.354, 4.399, 18.713], [10.231, 4.593, 20.679], [9.887, 1.015, 22.785], [3.516, 2.906, 21.02], [9.892, 8.009, 22.79], [4.644, 8.0, 22.8], [9.844, 9.764, 24.743], [5.891, 4.51, 24.384], [8.478, 6.264, 23.278], [0.544, 5.244, 16.744], [7.362, 8.012, 22.992], [7.04, 2.762, 24.804], [7.037, 9.762, 24.802], [1.116, 0.693, 19.807], [4.925, 4.554, 20.494], [9.105, 9.747, 21.247], [2.114, 1.0, 22.981], [9.846, 6.259, 24.751], [8.604, 2.698, 21.127], [8.476, 2.765, 23.274], [3.23, 9.751, 23.279], [0.719, 6.303, 21.2], [7.193, 9.873, 18.582], [3.904, 5.331, 18.798], [9.889, 4.512, 22.789], [2.118, 7.999, 22.988], [7.362, 4.517, 22.994], [2.114, 4.5, 22.983], [0.53, 9.623, 17.907], [9.848, 2.76, 24.745], [5.893, 8.008, 24.387], [3.23, 2.752, 23.274], [7.013, 9.653, 15.924], [0.27, 6.761, 17.263], [2.791, 4.037, 15.77], [4.129, 7.416, 16.592], [10.129, 7.886, 15.913], [6.359, 4.01, 17.061], [3.744, 9.341, 14.84], [7.045, 0.697, 15.343], [8.112, 8.19, 19.433], [0.59, 2.774, 20.925], [4.008, 3.056, 15.278], [2.529, 10.357, 12.291], [7.241, 8.352, 15.038], [8.455, 7.31, 15.506], [6.397, 1.277, 18.199], [4.868, 6.254, 17.512], [8.159, 6.395, 16.884], [4.472, 8.953, 16.608], [8.864, 4.343, 19.151], [3.157, 9.877, 17.172], [1.779, 7.222, 17.752], [10.152, 10.081, 16.619], [3.297, 1.497, 15.096], [3.652, 8.06, 19.305], [6.606, 1.76, 16.67], [2.719, 10.363, 15.561], [1.466, 4.619, 19.518], [3.539, 1.072, 19.157], [6.018, 7.154, 18.412], [5.686, 5.284, 16.398], [1.23, 3.749, 16.541], [10.372, 3.276, 15.648], [9.236, 2.607, 16.529]]}, "structure_after_r2SCAN": {"cell_angstrom": [10.5, 10.5, 30.0], "elements": "Si O O O O Si O Si O O O O O O O O Si O O O O Si Si O Si Si Si Si O O O O O O O O O Si O O O Si Si O O O Si O Si Si Si Si O O Si O O O O O O O Si Si O O Si Si O Si O O Hf O O O Hf O O Hf O Hf Hf Hf O O O Hf Hf Hf O O O O O O O O O O O Hf O Hf Hf O O O Hf Hf O Hf O Hf O O O O O Hf Hf O O O O O Hf O O O O Hf Hf O Hf O O O O O O O Hf Hf Be V O O O Be O O O O V O O V O V O Be O O O V O O Be V O O O O Be O Be", "tags": "111110011001101000000000011101110111111111001001100110110110101100000001212111111121211212121212122122221121111111212222212221112212211122221222111111111111111111111111111111111", "positions_angstrom": [[1.497, 9.497, 11.48], [6.037, 3.671, 11.275], [8.177, 10.328, 13.092], [1.92, 7.903, 11.415], [3.987, 0.256, 10.206], [8.188, 0.898, 6.838], [1.486, 5.811, 5.19], [3.543, 1.036, 11.536], [10.374, 6.336, 11.808], [5.612, 6.841, 7.186], [10.018, 4.666, 8.449], [8.342, 3.38, 10.067], [9.554, 4.183, 13.236], [2.063, 1.444, 7.81], [8.65, 9.321, 10.512], [3.98, 1.221, 5.861], [5.26, 0.381, 6.432], [0.76, 6.857, 7.505], [5.217, 0.581, 8.032], [10.128, 4.132, 5.942], [8.543, 2.496, 7.165], [6.962, 6.324, 7.985], [1.515, 7.2, 6.099], [6.756, 0.891, 6.026], [4.861, 9.972, 9.14], [1.398, 6.344, 11.278], [9.682, 2.5, 10.347], [7.991, 1.159, 14.038], [9.312, 0.175, 5.864], [2.784, 2.456, 11.236], [7.919, 5.481, 11.666], [2.143, 5.06, 12.01], [3.102, 7.544, 6.312], [10.562, 9.6, 12.22], [4.889, 1.449, 12.321], [1.45, 10.378, 15.306], [6.225, 9.4, 9.777], [10.398, 3.116, 14.095], [1.354, 10.273, 10.036], [10.326, 1.747, 9.064], [6.668, 5.432, 9.349], [5.774, 2.778, 12.603], [1.259, 4.335, 5.903], [4.125, 8.691, 8.447], [1.536, 5.901, 9.734], [7.865, 5.227, 7.119], [2.407, 1.551, 6.179], [8.892, 6.56, 13.938], [9.186, 5.638, 12.65], [0.943, 5.465, 8.326], [9.067, 4.085, 7.198], [7.715, 9.182, 9.182], [7.167, 2.288, 13.237], [0.387, 9.993, 7.729], [9.139, 10.235, 11.772], [9.482, 1.782, 14.282], [1.448, 0.438, 5.483], [9.306, 1.296, 11.355], [5.012, 3.666, 13.737], [7.754, 7.709, 8.417], [0.364, 3.439, 10.932], [8.077, 10.421, 8.184], [7.246, 4.503, 10.561], [1.694, 3.484, 11.863], [0.643, 8.482, 5.546], [5.111, 9.277, 6.107], [0.287, 9.986, 6.106], [4.492, 8.036, 6.99], [2.027, 2.975, 5.446], [0.948, 0.635, 8.73], [1.867, 4.512, 7.406], [1.297, 2.874, 13.318], [9.209, 10.178, 23.174], [9.264, 1.354, 19.163], [5.328, 10.171, 24.66], [6.714, 3.161, 20.708], [10.604, 1.489, 20.659], [8.207, 3.112, 16.986], [10.656, 7.045, 18.728], [2.856, 6.872, 19.596], [9.414, 6.56, 21.008], [5.709, 8.364, 20.643], [1.375, 1.416, 24.271], [3.076, 10.178, 19.099], [8.094, 1.429, 22.891], [1.964, 8.785, 20.024], [10.483, 1.547, 16.906], [6.626, 1.424, 24.285], [8.423, 6.483, 19.07], [3.966, 6.662, 23.18], [4.212, 10.232, 20.998], [2.52, 10.164, 24.699], [6.811, 6.619, 20.599], [5.329, 6.665, 24.662], [4.28, 6.716, 21.06], [2.521, 6.661, 24.699], [6.507, 9.761, 17.437], [7.774, 6.677, 24.713], [2.524, 3.162, 24.698], [8.974, 10.001, 16.964], [5.379, 4.921, 22.697], [1.377, 8.414, 24.276], [5.375, 1.419, 22.699], [1.376, 4.914, 24.274], [2.696, 2.971, 19.361], [2.008, 3.102, 17.588], [5.332, 3.173, 24.654], [5.762, 2.987, 16.522], [8.201, 3.127, 19.316], [10.582, 8.284, 20.582], [6.718, 10.142, 20.421], [5.535, 1.441, 20.455], [6.952, 4.698, 18.671], [10.935, 4.976, 20.599], [10.622, 1.428, 22.687], [4.226, 3.327, 20.881], [10.626, 8.423, 22.692], [5.379, 8.414, 22.702], [10.579, 10.178, 24.645], [6.625, 4.924, 24.287], [9.212, 6.677, 23.18], [1.123, 5.563, 16.615], [8.097, 8.426, 22.894], [7.775, 3.175, 24.707], [7.771, 10.175, 24.704], [1.774, 1.086, 19.69], [5.609, 4.941, 20.449], [9.818, 10.145, 21.096], [2.848, 1.414, 22.883], [10.58, 6.672, 24.653], [9.352, 3.136, 21.065], [9.21, 3.178, 23.176], [3.965, 10.165, 23.182], [1.436, 6.685, 21.076], [7.988, 10.26, 18.791], [4.566, 5.686, 18.729], [10.623, 4.926, 22.691], [2.852, 8.412, 22.89], [8.096, 4.931, 22.896], [2.848, 4.913, 22.885], [1.093, 9.881, 17.895], [10.582, 3.174, 24.647], [6.628, 8.421, 24.289], [3.964, 3.166, 23.176], [7.493, 9.864, 16.21], [0.905, 7.086, 17.148], [3.224, 4.224, 15.698], [4.877, 7.7, 16.521], [10.542, 8.112, 15.848], [6.876, 4.183, 17.042], [3.898, 9.487, 14.467], [7.306, 0.847, 15.494], [8.782, 8.496, 19.392], [1.329, 3.17, 20.854], [4.446, 3.194, 15.343], [2.571, 10.448, 12.266], [7.744, 8.522, 15.37], [8.936, 7.386, 15.487], [6.846, 1.615, 18.561], [5.561, 6.454, 17.364], [8.796, 6.443, 16.858], [5.084, 9.047, 17.41], [9.531, 4.706, 19.078], [3.79, 10.051, 17.088], [2.442, 7.537, 17.595], [10.696, 10.433, 16.644], [3.775, 1.645, 15.117], [4.502, 8.552, 19.032], [6.958, 1.939, 16.866], [3.193, 10.461, 15.477], [2.14, 5.015, 19.407], [4.181, 1.48, 19.024], [6.744, 7.318, 18.211], [6.295, 5.408, 16.245], [1.665, 4.034, 16.436], [10.702, 3.597, 15.599], [9.691, 2.841, 16.554]]}, "run_times": ["melt and quench of 2 cells with the learned potential PET-MAD, 64 runs (177 atoms): 2,160 to 5,797 s each on 4 vCPUs (AMD EPYC, Intel Xeon).", "r²SCAN relaxation, 128 runs (177 atoms): 133 to 955 s each on 16 vCPUs (AMD EPYC, Intel Xeon).", "HSE06 single point, 4 runs (177 atoms): 702 to 1,275 s each on 16 vCPUs (AMD EPYC, Intel Xeon)."]}